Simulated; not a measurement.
{"formula": "Cu3MgScSe4", "space_group": "P-43m", "property": "phonon spectrum", "method": {"name": "harmonic phonons by finite displacements in r²SCAN", "program": "The DFT code for the forces and phonopy 4.13 for the interpolation, with our own scripts for the force constants and sums", "known_error": "In our tests of r²SCAN on insulators without moments, the highest optical frequency at Γ, without any longitudinal shift, was typically 1.3% from the measured one (91 crystals) and the entropy at 298 K 1.2% (62), with nine in ten within about 6 and 4%, but one soft polar mode was 30% too low."}, "notes": ["The force constants are from frozen waves at 5 distinct wavevectors, on a superlattice that is at least 16 Å across.", "The LO–TO splitting is from Born charges and ε∞ found by perturbation theory with r²SCAN.", "The optical frequencies at Γ are without the shift of the longitudinal modes.", "The sums over the modes are given whether or not the crystal survives to each temperature, and leave out anharmonicity and thermal expansion.", "An instability between the calculated wavevectors could be missed, as could a weak one to a uniform strain.", "The Debye temperature is that of a Debye spectrum with the same mean frequency, and can lie far from the usual one, which rests on the sound waves.", "The dispersion's lines are in the reciprocal axes of the conventional cell, and run from Γ up to the wave that doubles the primitive cell. A point with * is interpolated, which is least sure for the lowest branches, and can make a real mode imaginary. At ζ = 0 the longitudinal modes have their shift for that direction.", "The remaining notes are on the crystal's structure and ground state.", "r²SCAN puts Cu's and Ag's filled d levels too high, so such a compound's gap is typically 0.6 to 1.1 eV too narrow, and can close."], "structure": {"cell": {"a": 5.816}, "sites": [["Cu", "3c", 0, 0.5, 0.5], ["Mg", "1a", 0, 0, 0], ["Sc", "1b", 0.5, 0.5, 0.5], ["Se", "4e", 0.252, 0.252, 0.252]], "relaxed_in": "r²SCAN", "starting_structure": "a calculated one from the Alexandria database"}, "values": {"has_imaginary_modes": false, "highest_frequency_cm-1": 353, "optical_frequencies_at_gamma_cm-1": [62, 62, 62, 102, 102, 102, 112, 112, 112, 136, 136, 136, 141, 141, 141, 144, 144, 246, 269, 269, 269, 331, 331, 331], "highest_longitudinal_frequency_at_gamma_cm-1": 353, "frequencies_at_zone_boundary_cm-1": {"R": [36, 36, 36, 74, 74, 74, 82, 82, 117, 117, 117, 132, 135, 135, 135, 143, 143, 146, 146, 146, 250, 275, 275, 275, 338, 338, 338], "M": [38, 59, 59, 72, 72, 78, 85, 109, 111, 112, 112, 133, 138, 138, 139, 144, 145, 147, 147, 161, 178, 271, 271, 306, 335, 335, 335], "X": [45, 45, 56, 56, 67, 78, 102, 108, 108, 113, 113, 135, 135, 136, 143, 143, 146, 146, 146, 157, 182, 264, 264, 315, 332, 332, 342]}, "dispersion_cm-1": {"(ζ, 0, 0)": {"ζ = 0": [0, 0, 0, 62, 62, 62, 102, 102, 104, 112, 112, 114, 137, 137, 137, 141, 141, 144, 144, 148, 246, 269, 269, 277, 331, 331, 353], "ζ = 1/4*": [29, 29, 56, 60, 60, 65, 106, 106, 108, 112, 112, 121, 136, 136, 136, 142, 142, 145, 145, 148, 217, 266, 266, 299, 332, 332, 349], "ζ = 1/2": [45, 45, 56, 56, 67, 78, 102, 108, 108, 113, 113, 135, 135, 136, 143, 143, 146, 146, 146, 157, 182, 264, 264, 315, 332, 332, 342]}, "(ζ, ζ, 0)": {"ζ = 0": [0, 0, 0, 62, 62, 62, 102, 102, 104, 112, 112, 114, 137, 137, 137, 141, 141, 144, 144, 148, 246, 269, 269, 277, 331, 331, 353], "ζ = 1/4*": [38, 44, 59, 61, 61, 72, 101, 107, 109, 110, 114, 135, 135, 137, 137, 141, 143, 146, 146, 148, 200, 270, 270, 300, 332, 333, 344], "ζ = 1/2": [38, 59, 59, 72, 72, 78, 85, 109, 111, 112, 112, 133, 138, 138, 139, 144, 145, 147, 147, 161, 178, 271, 271, 306, 335, 335, 335]}, "(ζ, ζ, ζ)": {"ζ = 0": [0, 0, 0, 62, 62, 62, 102, 102, 104, 112, 112, 114, 137, 137, 137, 141, 141, 144, 144, 148, 246, 269, 269, 277, 331, 331, 353], "ζ = 1/4": [42, 42, 53, 65, 65, 78, 100, 100, 111, 111, 114, 135, 136, 136, 140, 142, 142, 146, 146, 150, 199, 269, 269, 302, 333, 333, 343], "ζ = 1/2": [36, 36, 36, 74, 74, 74, 82, 82, 117, 117, 117, 132, 135, 135, 135, 143, 143, 146, 146, 146, 250, 275, 275, 275, 338, 338, 338]}}, "density_of_states": {"bin_width_cm-1": 20, "percent_of_modes": [0, 2, 10, 9, 5, 15, 14, 20, 0, 2, 1, 0, 0, 7, 1, 3, 9, 2]}, "mean_frequency_cm-1": 156, "mean_frequency_by_element_cm-1": {"Cu": 103, "Mg": 243, "Sc": 268, "Se": 146}, "debye_temperature_of_the_mean_frequency_K": 299, "widest_gap_cm-1": 16, "branch_groups": [{"branches": 20, "range_cm-1": [0, 161], "kinetic_energy_percent": {"Se": 49, "Cu": 44}}, {"branches": 1, "range_cm-1": [177, 250], "kinetic_energy_percent": {"Se": 60, "Mg": 26}}, {"branches": 3, "range_cm-1": [264, 315], "kinetic_energy_percent": {"Mg": 69, "Se": 17, "Sc": 13}}, {"branches": 3, "range_cm-1": [331, 353], "kinetic_energy_percent": {"Sc": 60, "Se": 35}}], "zero_point_energy_meV_per_atom": 29.0, "vibrational_free_energy_meV_per_atom": {"50 K": 28, "100 K": 23, "200 K": 1, "298 K": -33, "600 K": -178, "1000 K": -430}, "vibrational_entropy_J_per_K_mol_atoms": {"50 K": 5.2, "100 K": 14.3, "200 K": 28.0, "298 K": 37.1, "600 K": 54.0, "1000 K": 66.6}, "isochoric_heat_capacity_J_per_K_mol_atoms": {"50 K": 9.2, "100 K": 16.8, "200 K": 22.0, "298 K": 23.5, "600 K": 24.6, "1000 K": 24.8}, "isochoric_specific_heat_at_298_K_J_per_g_K": 0.367, "mean_on_site_force_constant_N_per_m": {"Cu": 46, "Mg": 92, "Sc": 215, "Se": 127}, "rms_displacement_along_one_axis_at_298_K_Å": {"Cu": 0.14, "Mg": 0.11, "Sc": 0.089, "Se": 0.107}, "rms_displacement_along_one_axis_at_0_K_Å": {"Cu": 0.056, "Mg": 0.059, "Sc": 0.044, "Se": 0.045}}, "ground_state": {"method": "r²SCAN", "program": "dft", "energy_above_hull_meV_per_atom": 96, "magnetic_order": "none"}, "notes_on_the_results": {"notes": ["The zone's boundary is listed only where a wave doubles the cell. The softest mode there has 53% of its kinetic energy on Cu and 47% on Se. Cu moves furthest."]}, "run_times": {"this_property": ["r²SCAN single point, 5 runs (9 atoms, 128 k-points): 19 to 64 s each on 4 vCPUs (Intel Xeon), summing to 4.6 min.", "r²SCAN single point, 18 runs: from 19 s (18 atoms, 64 k-points) to 74 s (36 atoms, 32 k-points) on 16 vCPUs (Intel Xeon), summing to 13 min.", "r²SCAN DFPT permittivity and Born charges with their ground state (9 atoms, 5×5×5 k-mesh, further k-points of its own for the field's response): 16 s on 16 vCPUs (Intel Xeon).", "phonopy, phonon spectrum and thermal properties from given force constants (9 atoms): 2 s on 4 vCPUs (AMD EPYC).", "phonopy, phonon density of states from given force constants (9 atoms): 2 s on 4 vCPUs (AMD EPYC).", "phonopy, phonon dispersion from given force constants (9 atoms): 1 s on 4 vCPUs (AMD EPYC).", "Together these used 3.8 vCPU-hours."]}}